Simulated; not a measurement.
{"formula": "CHCuN7", "space_group": "P2_12_12_1", "property": "band gap", "method": {"name": "HSE06, without phonons or spin–orbit coupling", "program": "dft", "known_error": "In our tests on 44 magnetic insulators of 3d metals, HSE06 missed the measured gap, mostly an edge of absorption, by 0.7 eV on average, and was usually too wide."}, "notes": ["HSE06's band edges were sought on its k-mesh, at points where the ground state's bands lie at or near their edges, and where its own levels pointed to a narrower gap. So a place that symmetry doesn't fix is usually taken from those bands, and is only rough.", "Excitations within a partly filled d shell can absorb light far below this gap.", "Coordinates of k are in the reciprocal axes of the conventional cell.", "The remaining notes are on the crystal's structure and ground state.", "r²SCAN makes azides too stable beside N₂. So an azide can seem stable though the real one would release energy by giving off N₂.", "r²SCAN+rVV10 can choose the wrong magnetic order, or give one to a crystal that really has none."], "values": {"band_gap_eV": 3.16, "gap_type": "indirect", "valence_top_at": "zone-boundary point k = (0, 0.5, 0)", "conduction_bottom_at": "Γ", "least_direct_gap_eV": 3.28, "least_direct_gap_at": "near k = (0.3, 0.22, 0.02)", "sizes_of_the_largest_moments_within_atomic_spheres_μB": {"Cu": 0.69}}, "structure": {"cell": {"a": 6.688, "b": 7.361, "c": 9.545}, "sites": [["Cu", "4a", 0.0879, 0.2349, 0.4825], ["C", "4a", 0.1748, 0.9979, 0.7392], ["N", "4a", 0.0063, 1.0046, 0.2307], ["N", "4a", 0.0733, 0.9041, 0.1292], ["N", "4a", 0.1628, 0.0678, 0.3018], ["N", "4a", 0.169, 0.6071, 0.9712], ["N", "4a", 0.1776, 0.443, 0.9825], ["N", "4a", 0.1833, 0.2884, 0.9909], ["N", "4a", 0.2273, 0.1013, 0.6314], ["H", "4a", 0.0224, 0.9736, 0.7711]], "relaxed_in": "r²SCAN+rVV10", "starting_structure": "a measured one from the Crystallography Open Database"}, "ground_state": {"method": "r²SCAN+rVV10", "program": "dft", "energy_above_hull_meV_per_atom": 435, "band_gap_eV": 1.25, "magnetic_order": "antiferromagnetic"}, "run_times": {"this_property": ["HSE06 single point with band energies (40 atoms, 3×3×3 k-mesh, bands at 8 k-points, spin-polarised): 2.8 min on 16 vCPUs (AMD EPYC)."]}}